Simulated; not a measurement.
{"formula": "Ca4SnSe5", "space_group": "C2/m", "property": "large polarons", "method": {"name": "r²SCAN+rVV10, by Fröhlich's model and Feynman's solution of it, from the band masses, the Born charges and the vibrations at Γ, with the response to a field in r²SCAN", "program": "dft", "known_error": "In our tests on six simple semiconductors and halides, the electrons' coupling lay within 20% of the value that follows from measurements in five (listed by Devreese, arXiv:cond-mat/0004497) and was half of it in CuCl (whose measured phonon we took from memory), and holes, edges of d or f bands and compounds of Pb, Bi or Po weren't tested."}, "notes": ["Spin–orbit coupling is left out. Where an edge is made of the levels of Sn or Se, other than s levels, it can change that carrier's mass severalfold, and the other values change with the mass.", "Masses are in electron masses, at the polar phonons' energy from each band edge, and α is the Fröhlich coupling. The model leaves out short-range forces, which can trap a carrier whatever its α.", "Here k is in the reciprocal vectors of the cell that is given.", "The remaining notes are on the crystal's structure and ground state.", "The gap in r²SCAN+rVV10 is typically 20 to 30% too narrow, by our tests."], "caution": "Some of these results are doubtful; see the notes after them.", "structure": {"cell": {"a": 13.953, "b": 4.191, "c": 10.306, "beta": 119.58}, "sites": [["Ca", "4i", 0.202, 0, 0.798], ["Ca", "4i", 0.4024, 0, 0.6022], ["Sn", "2a", 0, 0, 0], ["Se", "2c", 0, 0, 0.5], ["Se", "4i", 0.2011, 0, 0.3041], ["Se", "4i", 0.3966, 0, 0.1022]], "relaxed_in": "r²SCAN+rVV10", "starting_structure": "a calculated one from the Alexandria database"}, "values": {"electron_frohlich_coupling": null, "electron_polaron_binding_meV": null, "electron_polaron_mass_m_e": null, "hole_frohlich_coupling": 3.35, "hole_polaron_binding_meV": 85, "hole_polaron_mass_m_e": 3.6, "mean_longitudinal_polar_phonon_meV": 24}, "ground_state": {"method": "r²SCAN+rVV10", "program": "dft", "energy_above_hull_meV_per_atom": 30, "magnetic_order": "none"}, "notes_on_the_results": {"notes": ["ε∞ is 6.41 and ε₀ is 19.9, and 1/ε∞ − 1/ε₀, as a mean over directions, is 0.105. The longitudinal polar modes that screen most lie between 12 and 32 meV.", "Electrons, at the zone-boundary point k = (1, 0, 0): the conductivity mass is 0.45, and α uses ⟨√m⟩² = 0.51. Summed over the polar modes, α is 1.80, and with a mean phonon of 24 meV the length √(ħ/2mω) is 17.6 Å. The polaron is bound by 45.2 meV, and its mass is 0.67. With the band's anisotropy, the coupling is taken to add to the polaron's mass as α = 2.08 would in a round band. By direction and band, the masses run from about 0.29 to 1.5 or more, so one mass stands for them only roughly. None of these numbers for the electrons counts as a value, since in r²SCAN+rVV10 another valley at the zone-boundary point k = (0.5, 0.5, 0), or a flat stretch of the band, lies within 0.05 eV of their edge, and the model leaves that out.", "Holes, at a point near k = (0.01, 0.09, −0.5): the conductivity mass is 1.6, and α uses ⟨√m⟩² = 1.7. Summed over the polar modes, α is 3.35, and with a mean phonon of 24 meV the length √(ħ/2mω) is 9.6 Å. The polaron is bound by 85.0 meV, and its mass is 3.6. By direction and band, the masses run from about 1.0 to 3.9 or more, so one mass stands for them only roughly. Another valley at the zone-boundary point k = (1, 0, −0.5), 0.15 eV further from the gap, is left out."]}, "run_times": {"this_property": ["r²SCAN+rVV10 finite-difference Γ-point phonons with their ground state (10 atoms, 81 k-points): 2.8 min on 16 vCPUs (Intel Xeon).", "r²SCAN DFPT permittivity and Born charges with their ground state (10 atoms, 81 k-points, further k-points of its own for the field's response): 52 s on 16 vCPUs (Intel Xeon).", "r²SCAN+rVV10 single point with band energies, 2 runs (10 atoms, 36 k-points): 21 s (bands at 105 k-points) and 32 s (bands at 393 k-points) on 16 vCPUs (Intel Xeon).", "r²SCAN+rVV10 single point with band energies, 6 runs (10 atoms, 36 k-points): from 11 s (bands at 5 k-points) to 20 s (bands at 22 k-points) on 4 vCPUs (Intel Xeon), summing to 92 s.", "Together these used 79 vCPU-minutes."]}}